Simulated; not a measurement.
{"formula": "C10H20I2Si2", "space_group": "P-1", "property": "effective masses", "method": {"name": "r²SCAN+rVV10 without spin–orbit coupling or phonons, as the bare bands' conductivity masses, averaged over each edge's carriers at 300 K", "program": "The DFT code and BoltzTraP2 26.3.1", "known_error": "We have no test on crystals of molecules or on bands as narrow as its electrons', whose masses depend strongly on the functional, and whose real carriers often hop as small polarons."}, "notes": ["A carrier's mass is the harmonic mean over directions.", "The distance to the next band is the least at one k-point, among the states within 0.1 eV of the edge.", "A density-of-states mass gives the effective density of states at 300 K, and can lie under the conductivity mass where a band isn't parabolic.", "Spin–orbit coupling on its heavy atoms can change the masses markedly.", "Values are capped at 50 mₑ. A heavier mass is only rough, and the interpolation's noise can make it far too light.", "Coordinates of k are in the reciprocal axes of the conventional cell.", "The remaining notes are on the crystal's structure and ground state.", "In a crystal of molecules, the gap in r²SCAN+rVV10 was typically 35 to 45% narrower than by G₀W₀ in our tests."], "values": {"electron_mass_mₑ": 9.9, "electron_masses_by_direction_mₑ": {"along a": 4.0, "along b": 22, "normal to the ab plane": "over 50"}, "electron_density_of_states_mass_mₑ": 7.8, "effective_density_of_conduction_states_at_300_K_per_cm3": 5.5e+20, "conduction_bottom_at": "zone-boundary point k = (0.5, 0, 0)", "distance_to_the_next_conduction_band_eV": 0.05, "hole_mass_mₑ": 2.8, "hole_masses_by_direction_mₑ": {"at 9° from a": 1.2, "at 10° from b": 4.5, "normal to the ab plane": "over 50"}, "hole_density_of_states_mass_mₑ": 3.7, "effective_density_of_valence_states_at_300_K_per_cm3": 1.8e+20, "valence_top_at": "zone-boundary point k = (0.5, −0.5, 0.5)", "distance_to_the_next_valence_band_eV": 0.17}, "structure": {"cell": {"a": 6.25, "b": 11.264, "c": 11.465, "alpha": 102.39, "beta": 90.62, "gamma": 91.29}, "sites": [["Si", "2i", 0.036, 0.1329, 0.3092], ["Si", "2i", 0.2551, 0.632, 0.2745], ["C", "2i", 0.0156, 0.9833, 0.9367], ["C", "2i", 0.04, 0.3823, 0.7048], ["C", "2i", 0.107, 0.0907, 0.147], ["C", "2i", 0.0977, 0.7168, 0.6598], ["C", "2i", 0.1533, 0.9891, 0.6637], ["C", "2i", 0.28, 0.1459, 0.407], ["C", "2i", 0.3161, 0.5906, 0.1115], ["C", "2i", 0.3501, 0.793, 0.33], ["C", "2i", 0.3979, 0.5254, 0.3512], ["C", "2i", 0.4709, 0.5162, 0.0616], ["H", "2i", -0.012, 0.6436, 0.6715], ["H", "2i", 0.0758, 0.3704, 0.6099], ["H", "2i", 0.0999, 0.4724, 0.7504], ["H", "2i", 0.084, 0.079, 0.69], ["H", "2i", 0.1284, 0.3153, 0.7408], ["H", "2i", 0.1582, 0.0227, 0.9044], ["H", "2i", 0.1516, 0.6957, 0.5673], ["H", "2i", 0.1931, 0.9748, 0.5692], ["H", "2i", 0.2329, 0.1702, 0.5005], ["H", "2i", 0.2373, 0.7171, 0.718], ["H", "2i", 0.303, 0.9899, 0.7141], ["H", "2i", 0.2766, 0.852, 0.2773], ["H", "2i", 0.3112, 0.8267, 0.4238], ["H", "2i", 0.3667, 0.0611, 0.3946], ["H", "2i", 0.3453, 0.5368, 0.4435], ["H", "2i", 0.3908, 0.217, 0.391], ["H", "2i", 0.3658, 0.4308, 0.3062], ["H", "2i", 0.4292, 0.4585, 0.6465], ["H", "2i", 0.4365, 0.5252, 0.8772], ["H", "2i", 0.4766, 0.1986, 0.6781], ["I", "2i", 0.1179, 0.6786, 0.0063], ["I", "2i", 0.3911, 0.1741, 0.0975]], "relaxed_in": "r²SCAN+rVV10", "starting_structure": "a measured one from the Crystallography Open Database"}, "ground_state": {"method": "r²SCAN+rVV10", "program": "dft", "energy_above_hull_meV_per_atom": 131, "magnetic_order": "none"}, "notes_on_the_results": {"notes": ["Electrons, whose edge lies at the zone-boundary point k = (0.5, 0, 0): 3.97 mₑ along a, 22.3 along b and 160 normal to the ab plane, with a harmonic mean of 9.91. Their density-of-states mass, with all bands and valleys, is 7.80 mₑ. At the edge's own wavevector, the next band lies 0.28 eV higher. Among the states within 0.1 eV of the edge, that vertical distance falls to about 0.05 eV.", "Holes, whose edge lies at the zone-boundary point k = (0.5, −0.5, 0.5): 1.19 mₑ at 9° from a, 4.45 at 10° from b and 2200 normal to the ab plane, with a harmonic mean of 2.81. Their density-of-states mass, with all bands and valleys, is 3.73 mₑ. At the edge's own wavevector, the next band lies 0.44 eV lower. Among the states within 0.1 eV of the edge, that vertical distance falls to about 0.17 eV.", "The remaining notes are on the crystal's structure and ground state.", "Its volume ends 5% smaller than in the measured structure from which it began. The calculation leaves out thermal and zero-point expansion."]}, "run_times": {"this_property": ["r²SCAN+rVV10 single point with band energies, 5 runs (68 atoms, 12 k-points): from 36 s (bands at 37 k-points) to 85 s (bands at 320 k-points) on 16 vCPUs (Intel Xeon), summing to 5.3 min.", "BoltzTraP2, band interpolation and Boltzmann transport (68 atoms, 4 bands, 550 irreducible k-points): 5 s on 4 vCPUs (AMD EPYC).", "Together these used 86 vCPU-minutes."]}}